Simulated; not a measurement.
{"formula": "AgCuPS4", "space_group": "I-4", "property": "lattice thermal conductivity", "of": {"temperature_K": 600}, "method": {"name": "the phonons' Boltzmann equation with three-phonon, four-phonon and isotope scattering but none by electrons, and wave-like tunnelling between branches, on forces from r²SCAN", "program": "The DFT code, phono3py 4.13 and FourPhonon 1.3, with our own scripts for the force constants", "known_error": "In our tests near 300 K, some in PBEsol, crystals that were too anharmonic for this method or had imaginary modes came out at 0.3 to 4 times the measured value."}, "notes": ["Ag and Cu are ordered here on sites with like surroundings, over which a real sample may mix them at random. The conductivity is the ordered model's. Scattering by disorder is left out, so the disordered alloy's may be several times lower, above all where it mixes unlike masses.", "In r²SCAN the crystal has no gap, or one of under 0.1 eV. Heat that electrons carry, which is most of a good metal's, is left out, and so is their scattering of phonons. In our test, InAs, InSb and black phosphorus, whose calculated gaps are under 0.1 eV, came within 13% of their measured conductivities. Cu, TiC and θ-TaN came within 15% of the lattice's part in published calculations that have that scattering, but W was 4 times as high. Al was about 2 to 3.5 times as high as published even without it. TiN, HfN, TaC and NbC, which were checked for their high values, were 4 to 9 times as high as published lattice parts.", "The supercells' electrons are smeared by 0.2 eV, which weakens any anomaly that comes from the Fermi surface.", "Wavevectors q are in the reciprocal axes of the conventional cell."], "caution": "Some of these results are doubtful; see the notes after them.", "structure": {"cell": {"a": 5.926, "c": 8.62}, "sites": [["Ag", "2a", 0, 0, 0], ["Cu", "2b", 0, 0, 0.5], ["P", "2c", 0, 0.5, 0.25], ["S", "8g", 0.1926, 0.2729, 0.3713]], "relaxed_in": "r²SCAN", "starting_structure": "a calculated one from the Alexandria database"}, "values": {"conductivity_W_per_m_K": null}, "ground_state": {"method": "r²SCAN", "program": "dft", "energy_above_hull_meV_per_atom": 23, "magnetic_order": "none"}, "notes_on_the_results": {"notes": ["The conductivity isn't settled, since at 600 K the calculated widths of its phonons are on average 9.3% of their frequencies, and we trust this perturbation theory only up to 8%. The fitted force constants give no imaginary phonon.", "The solution itself came to 0.69 W/(m K), as a mean over directions. That and the figures below may be far off, and count as no values. In our tests, crystals that were too anharmonic mostly came out at 0.4 to 0.9 times their measured conductivities, but CuI at 4 times. The force constants were fitted to the forces in 206 randomly displaced supercells, without the long-range forces of Born charges, which need a gap.", "By direction, the solution came to 0.73 W/(m K) in the plane of a and b, and 0.59 along c.", "The heat capacity is 1.85 MJ/(m³ K). In displacements as large as classical thermal motion's, the cubic forces are 29% of the harmonic ones. The strongest bonds set that figure, which says little of a loosely held atom. Over all the modes, most of which carry little heat, the phonons' widths are on average 9.3% of their frequencies. Four-phonon collisions make 37% of the scattering of those that carry the heat.", "Half of the heat is carried by phonons below 29 cm⁻¹, and nine tenths below 83, in a spectrum that reaches 540 and whose widest gap runs from 322 to 399. Half is carried by free paths of over 13 nm, in modes that hold 0.42% of the heat capacity. Half is carried by phonons that are faster than 2.0 km/s, and half by those that live longer than 6.0 ps. These medians follow whichever modes still carry the heat, so more scattering can raise them.", "By frequency, in steps of 20 cm⁻¹ from zero, the shares of the heat are 31, 38, 15, 5, 4, 2 and 0%, with 5% above 140. By branch, counted from the lowest at each wavevector, the first 6 carry 24, 39, 22, 3, 2 and 3%, and the other 15 together 7%.", "These are the 8 modes with the largest shares of the heat on this mesh of 1,694 wavevectors, each with its number of equivalent wavevectors, its frequency, speed and lifetime, and their joint share: branch 2 at q = (1/11, 0, 0), ×4, 11 cm⁻¹, 2.2 km/s, 45 ps, 4.8%; branch 3 at q = (1/11, 0, 0), ×4, 20 cm⁻¹, 3.9 km/s, 14 ps, 4.7%; branch 2 at q = (1/11, 0, 1/7), ×8, 16 cm⁻¹, 2.2 km/s, 19 ps, 3.9%; branch 1 at q = (1/11, 0, 0), ×4, 10 cm⁻¹, 2.0 km/s, 40 ps, 3.8%; branch 3 at q = (0, 0, 1/7), ×2, 20 cm⁻¹, 3.5 km/s, 20 ps, 3.4%; branch 3 at q = (1/11, 0, 1/7), ×8, 30 cm⁻¹, 3.6 km/s, 6.0 ps, 3.2%; branch 1 at q = (1/11, 0, 1/7), ×8, 10 cm⁻¹, 1.4 km/s, 39 ps, 3.0%; branch 1 at q = (0, 0, 1/7), ×2, 12 cm⁻¹, 2.1 km/s, 41 ps, 2.4%. The modes nearest Γ also stand for the longer waves that the mesh misses, so their shares, and those of the lowest frequencies, depend on the mesh. The four-phonon rates are sampled at random, so the lifetime and share of a mode that is scattered mostly that way can be far off.", "It would be 46% higher without four-phonon scattering, the same with one isotope of each element, and the same by relaxation times, which treat every collision as resisting the flow. Tunnelling between modes gives 28% of it, or 0.19 W/(m K), which is left out of the shares of the heat above. Our own correction for the longest sound waves, which phono3py's mesh samples poorly, gives 11% of the conductivity. In grains of 100 nm, whose walls scatter every phonon, it is 0.59 W/(m K), or 86% as much. That includes 0.19 W/(m K) of tunnelling, which was calculated again with the walls' scattering added to the modes' widths. Of the heat in those grains, tunnelling aside, half is carried below 32 cm⁻¹ and nine tenths below 92, and the lowest three branches carry 81%. With tunnelling, the conductivity within such a grain is 0.64 W/(m K) along a, 0.64 along b and 0.48 along c. Tunnelling isn't calculated again for the mean values without four-phonon scattering and with one isotope of each element, but is held at 0.19 W/(m K).", "By the fitted force constants, the lowest optical mode at Γ is 51 cm⁻¹, moving the atoms mostly along c, with 61% of its kinetic energy on Ag, 27% on Cu and 10% on S; and the lowest mode of the waves that double the cell, at q = (1/2, 0, 1/2), is 27 cm⁻¹, moving the atoms mostly along c, with 68% of its kinetic energy on Ag, 17% on S and 11% on Cu. Under 40 cm⁻¹ the fit can be off by tens of cm⁻¹, and can hide a weak instability. A mode can be low because its atoms are heavy, so these shares needn't show which atom is held most loosely.", "At 600 K its phonons are strongly damped. Heat then also shifts their frequencies, which is left out, and can change the value by a third or more.", "A separate calculation of its harmonic spectrum, by frozen waves, found no imaginary mode at its own wavevectors."]}, "run_times": {"this_property": ["Drawing of randomly displaced supercells: 2 s on 4 vCPUs (Intel Xeon).", "r²SCAN single point, 210 runs: from 6 s (21 atoms, 32 k-points) to 36 s (35 atoms, 72 k-points) on 16 vCPUs, summing to 47 min.", "phono3py and FourPhonon, phonon Boltzmann transport with three-phonon scattering and randomly sampled four-phonon processes, after a fit of force constants to given forces (7 atoms, 1,694 three-phonon q-points): 21 min on 16 vCPUs (AMD EPYC).", "Together these used 18 vCPU-hours."]}}